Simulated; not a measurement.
{"formula": "Ba2Cu6As5", "space_group": "I4/mmm", "property": "relaxed structure and formation energy", "method": {"name": "r²SCAN", "program": "dft", "known_error": "On compounds other than oxides and halides in our tests, it missed measured formation enthalpies by 0.06 eV per atom and volumes by 1.6% on average. Its competing phases and elements may have used any of our builds. Put on one zero, their energies agreed within 0.13 meV per atom in nine of ten, but about one magnetic run in fifty ended in another state."}, "notes": ["A learned potential took the relaxation's first steps, and DFT finished it. No distortion of lower symmetry was looked for, except any that an order of spins or orbitals brings, so the crystal may be unstable against one.", "The hull is built from a list of measured and predicted phases of these elements, in the same method. Most of those were relaxed by a learned potential and then loosely by DFT, which in a few left the potential's cell as it was.", "In our tests the cohesive energies of 22 transition metals missed by 0.4 eV per atom on average, and a compound carries its elements' errors in proportion.", "The states at the Fermi level are averaged over about 0.1 eV.", "A label such as Cu1 counts that element's sites, in the structure's order.", "The formation energy is relative to bcc Ba, fcc Cu and black As (not its usual form).", "Our list of phases has no other structure of this formula, so none was compared."], "values": {"formation_energy_eV_per_atom": -0.471, "energy_above_hull_meV_per_atom": 25, "cohesive_energy_eV_per_atom": 3.69, "band_gap_eV": 0.0, "states_at_fermi_level_per_eV_per_atom": 0.43, "unenhanced_sommerfeld_coefficient_mJ_per_K2_per_mol_of_atoms": 1.01, "density_g_per_cm3": 6.71, "volume_Å3_per_atom": 19.62, "magnetic_order": "none", "dimensions_of_bonding": 3, "is_polar": false, "nearest_neighbours_Å": {"Cu–As": 2.41, "Ba–As": 3.41}, "neighbours": {"Ba": "8 As (4 at 3.41 and 4 at 3.43 Å) [BaAs₈ cube]", "Cu1": "4 As at 2.43 Å and 4 Cu at 2.92 Å [CuAs₄ tetrahedron, angles 106 to 116°]", "Cu2": "4 As (2 at 2.41 and 2 at 2.49 Å) and 5 Cu (1 at 2.77 and 4 at 2.92 Å) [CuAs₄ tetrahedron, angles 107 to 118°]", "As1": "8 Cu at 2.49 Å", "As2": "4 Cu at 2.43 Å and 4 Ba at 3.41 Å", "As3": "4 Cu at 2.41 Å and 4 Ba at 3.43 Å"}, "shortest_distances_of_other_pairs_Å": {"Ba–Cu": 3.67}, "lowest_mixture_of_other_formulas": [{"formula": "Ba2Cu3As4", "space_group": "Ibam", "share_of_atoms": 0.519, "formation_energy_eV_per_atom": -0.692, "structure_is_by_analogy": true}, {"formula": "BaCu8As4", "space_group": "I4/m", "share_of_atoms": 0.458, "formation_energy_eV_per_atom": -0.274, "structure_is_from": "the Materials Project"}, {"formula": "BaCu2As4", "space_group": "Fddd", "share_of_atoms": 0.022, "formation_energy_eV_per_atom": -0.471, "structure_is_by_analogy": true}], "energy_above_that_mixture_meV_per_atom": 25}, "structure": {"cell": {"a": 4.131, "c": 29.888}, "sites": [["Ba", "4e", 0, 0, 0.148], ["Cu", "4d", 0, 0.5, 0.25], ["Cu", "8g", 0, 0.5, 0.0464], ["As", "2a", 0, 0, 0], ["As", "4e", 0, 0, 0.293], ["As", "4e", 0, 0, 0.4118]], "relaxed_in": "r²SCAN", "before_relaxation": {"source": "a calculated one, made by putting other elements into a structure from the Materials Project or the Crystallography Open Database and relaxing it with the learned potential PET-OMat", "space_group": "I4/mmm", "cell": {"a": 4.177, "c": 29.588}, "sites": [["Ba", "4e", 0, 0, 0.1484], ["Cu", "4d", 0, 0.5, 0.25], ["Cu", "8g", 0, 0.5, 0.0471], ["As", "2a", 0, 0, 0], ["As", "4e", 0, 0, 0.294], ["As", "4e", 0, 0, 0.4101]]}}, "notes_on_the_results": {"notes": ["Through its 8 As, Ba shares faces with 4 Ba, edges with 4 Ba and 8 Cu, and corners with 16 Cu. Through its 4 As, Cu1 shares edges with 4 Ba and 4 Cu, and corners with 8 Ba and 4 Cu (Cu–As–Cu 116°). Through its 4 As, Cu2 shares edges with 2 Ba and 5 Cu, and corners with 4 Ba and 10 Cu (Cu–As–Cu 108 to 180°).", "No lower state came from starting with parallel or opposed spins."]}, "run_times": {"relaxation_and_ground_state": ["The learned potential PET-MAD, first guess at the structure, which DFT may not use (13 atoms): 14 s on 4 vCPUs (Intel Xeon).", "r²SCAN single point, 11 runs (13 atoms): from 10 s to 39 s (both of those: 144 k-points, spin-polarised, light settings) on 4 vCPUs, summing to 3.7 min.", "r²SCAN single point (26 atoms, 72 k-points, spin-polarised, light settings): 38 s on 16 vCPUs (AMD EPYC).", "r²SCAN relaxation (13 atoms, 243 k-points, 5 steps): 13 s on 16 vCPUs (AMD EPYC).", "r²SCAN single point with band energies (13 atoms, 200 k-points, bands at 106 k-points): 13 s on 16 vCPUs (AMD EPYC).", "Together these used 33 vCPU-minutes."]}}